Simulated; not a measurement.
{"formula": "CdAs2", "space_group": "P4_12_12", "property": "lattice thermal conductivity", "of": {"temperature_K": 300}, "method": {"name": "the phonons' Boltzmann equation with three-phonon, four-phonon and isotope scattering, and wave-like tunnelling between branches, on forces from r²SCAN+rVV10", "program": "The DFT code, phono3py 4.13 and FourPhonon 1.3, with our own scripts for the force constants", "known_error": "In our test of r²SCAN near 300 K on 44 crystals that are bonded in three dimensions, it lay typically 13% above single crystals' measured values and 50% above polycrystals', and one in ten was off by a factor of 2."}, "notes": ["The conductivity is a mean over directions, for the perfect lattice as it is at 0 K, whether or not that survives to this temperature.", "The force constants were fitted to the forces in 58 randomly displaced supercells, with Born charges found by perturbation theory with r²SCAN.", "The strongest bonds set the cubic forces' share, which says little of a loosely held atom.", "The carriers' medians are weighted by the heat that each mode carries, and that of the free path needn't be the product of the other two. These medians follow whichever modes still carry the heat, so more scattering can raise them.", "Branches are counted from the lowest at each wavevector.", "The phonons' mesh has 243 wavevectors, and a listed mode's share of the heat is that of all its equivalent wavevectors together. The modes nearest Γ also stand for the longer waves that the mesh misses, so their shares, and those of the lowest frequencies, depend on the mesh.", "Tunnelling between branches is in the conductivity, and is left out of the shares of the heat and of the medians.", "An element's sites are numbered in the order in which the structure lists them.", "Wavevectors q are in the reciprocal axes of the conventional cell.", "The remaining notes are on the crystal's structure and ground state.", "The gap in r²SCAN+rVV10 is typically 20 to 30% too narrow, by our tests."], "caution": "The crystal's structure or ground state is in some doubt; see the notes after the results.", "values": {"conductivity_W_per_m_K": 4.0, "conductivity_by_axis_W_per_m_K": {"a": 4.1, "b": 4.1, "c": 3.7}, "isotopically_pure_conductivity_W_per_m_K": 4.0, "conductivity_in_100_nm_grains_W_per_m_K": 1.7, "conductivity_by_axis_within_one_100_nm_grain_W_per_m_K": {"a": 1.8, "b": 1.8, "c": 1.6}, "frequency_below_which_heat_is_carried_in_100_nm_grains_cm-1": {"50%": 36, "90%": 100}, "percent_of_heat_by_the_lowest_three_branches_in_100_nm_grains": 40, "lattice_thermal_diffusivity_mm2_per_s": 2.7, "isochoric_heat_capacity_MJ_per_m3_K": 1.45, "heat_carriers": {"median_free_path_nm": 180, "median_speed_km_per_s": 1.9, "median_lifetime_ps": 68, "percent_of_heat_capacity_that_carries_half_the_heat": 0.39}, "frequency_below_which_heat_is_carried_cm-1": {"50%": 26, "90%": 78}, "percent_of_heat_by_frequency_cm-1": {"0 to 20": 33, "20 to 30": 25, "30 to 40": 20, "40 to 50": 9, "50 to 60": 1, "60 to 70": 1, "70 to 80": 1, "80 to 90": 3, "90 to 100": 2, "over 100": 4}, "percent_of_heat_by_branch": {"1": 25, "2": 21, "3": 12, "4": 6, "5": 10, "6": 1, "7 to 72": 24}, "modes_that_carry_the_most_heat": [{"branch": 5, "at": "q = (1/9, 0, 1/3)", "equivalent_wavevectors": 8, "frequency_cm-1": 32, "speed_km_per_s": 3.5, "lifetime_ps": 68, "percent_of_heat": 7.6}, {"branch": 3, "at": "q = (1/9, 0, 0)", "equivalent_wavevectors": 4, "frequency_cm-1": 24, "speed_km_per_s": 3.5, "lifetime_ps": 100, "percent_of_heat": 6.9}, {"branch": 1, "at": "q = (1/9, 0, 0)", "equivalent_wavevectors": 4, "frequency_cm-1": 13, "speed_km_per_s": 2.0, "lifetime_ps": 260, "percent_of_heat": 5.4}, {"branch": 1, "at": "q = (1/9, 0, 1/3)", "equivalent_wavevectors": 8, "frequency_cm-1": 15, "speed_km_per_s": 1.7, "lifetime_ps": 190, "percent_of_heat": 4.8}, {"branch": 2, "at": "q = (1/9, 0, 1/3)", "equivalent_wavevectors": 8, "frequency_cm-1": 19, "speed_km_per_s": 2.1, "lifetime_ps": 120, "percent_of_heat": 4.8}, {"branch": 1, "at": "q = (0, 0, 1/3)", "equivalent_wavevectors": 2, "frequency_cm-1": 11, "speed_km_per_s": 1.9, "lifetime_ps": 470, "percent_of_heat": 3.9}, {"branch": 2, "at": "q = (1/9, 0, 0)", "equivalent_wavevectors": 4, "frequency_cm-1": 16, "speed_km_per_s": 2.2, "lifetime_ps": 140, "percent_of_heat": 3.9}, {"branch": 2, "at": "q = (0, 0, 1/3)", "equivalent_wavevectors": 2, "frequency_cm-1": 11, "speed_km_per_s": 1.9, "lifetime_ps": 430, "percent_of_heat": 3.6}], "heat_capacity_weighted_anharmonic_linewidth_percent_of_frequency": 1.4, "cubic_forces_at_classical_thermal_displacements_percent_of_harmonic": 19, "four_phonon_percent_of_heat_carrying_phonons_scattering": 11, "tunnelling_percent_of_conductivity": 3}, "structure": {"cell": {"a": 5.607, "c": 20.621}, "sites": [["Cd", "8b", 0.1271, 0.3559, 0.299], ["As", "8b", 0.0069, 0.0255, 0.1269], ["As", "8b", 0.1844, 0.7104, 0.0605]], "relaxed_in": "r²SCAN+rVV10", "starting_structure": "a guess, made by putting other elements into another crystal's structure, and relaxing or resizing it with learned potentials"}, "ground_state": {"method": "r²SCAN+rVV10", "program": "dft", "energy_above_hull_meV_per_atom": 22, "magnetic_order": "none"}, "notes_on_the_results": {"notes": ["The conductivity would be 13% higher without four-phonon scattering, and 1% lower in the relaxation-time approximation.", "Our own correction for the longest sound waves, which phono3py's mesh samples poorly, gives 20% of the conductivity.", "The grains' walls are taken to scatter every phonon. The conductivity in grains includes 0.12 W/(m K) of tunnelling, which was calculated again with the walls' scattering added to the modes' widths. The values by axis within one grain include tunnelling.", "Tunnelling isn't calculated again for the mean values without four-phonon scattering and with one isotope of each element, but is held at 0.12 W/(m K).", "By the fitted force constants, the lowest optical mode at Γ is 27 cm⁻¹, moving the atoms mostly perpendicular to c, with 58% of its kinetic energy on As (30% on As2 and 28% on As1) and 42% on Cd; and the lowest mode of the waves that double the cell, at Z, is 16 cm⁻¹, moving the atoms mostly perpendicular to c, with 57% of its kinetic energy on As (29% on As2 and 28% on As1) and 43% on Cd. Under 40 cm⁻¹ the fit can be off by tens of cm⁻¹, and can hide a weak instability. A mode can be low because its atoms are heavy, so these shares needn't show which atom is held most loosely.", "A separate calculation of its harmonic spectrum, by frozen waves, found no imaginary mode at its own wavevectors.", "The remaining notes are on the crystal's structure and ground state.", "The crystal lies 22 meV per atom above another structure of this formula, one from the Materials Project in space group I4_122."]}, "run_times": {"this_property": ["Drawing of randomly displaced supercells: 2 s on 4 vCPUs (AMD EPYC).", "r²SCAN+rVV10 single point, 62 runs: from 16 s (72 atoms, 3 k-points) to 3.6 min (120 atoms, 4 k-points) on 16 vCPUs, summing to 63 min.", "r²SCAN DFPT permittivity and Born charges with their ground state (24 atoms, 32 k-points, 192-point k-mesh for the density and further k-points of its own for the field's response): 6.2 min on 16 vCPUs (Intel Xeon).", "phono3py and FourPhonon, phonon Boltzmann transport with three-phonon scattering and randomly sampled four-phonon processes, after a fit of force constants to given forces (24 atoms, 243 three-phonon q-points): 3.5 min on 16 vCPUs (Intel Xeon).", "Together these used 19 vCPU-hours."]}}